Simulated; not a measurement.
{"formula": "Ba6AgTe2I3", "space_group": "C2/m", "property": "electric field gradients and quadrupole couplings", "method": {"name": "r²SCAN+rVV10", "program": "dft", "known_error": "In our tests on 74 crystals, none a known magnet or with a U, 83 quadrupole couplings lay typically 10% from the measured ones, but small ones can be far off, and in four salts with nearly degenerate d orbitals Fe's Mössbauer splittings were mostly 1.6 to 3 times too large."}, "notes": ["The gradients are for atoms at rest. Vzz is the tensor's principal value of largest size. A coupling is the size of eQVzz/h, for the isotope's tabulated quadrupole moment Q (Stone, IAEA, INDC(NDS)-0833, 2021). A site's number counts its element's sites in the structure's order.", "Spin–orbit coupling is left out, which can move the gradients at and beside Te and I. In our tests it moved some heavy elements' by next to nothing, and Bi's in Bi₂Se₃ by over half.", "The gradients are those of the magnetic state, whose order, uneven filling of the orbitals or slight distortion can give a site a gradient or an asymmetry that the structure's symmetry forbids. Where it makes a site's atoms differ, the largest is given. An NQR line leaves out the hyperfine field of that order, which would split it.", "The remaining notes are on the crystal's structure and ground state.", "r²SCAN+rVV10 can give a metal moments that are too large, or that the real one lacks, and can choose the wrong order."], "caution": "Some of these results are doubtful; see the notes after them.", "structure": {"cell": {"a": 8.617, "b": 14.889, "c": 8.512, "beta": 109.64}, "sites": [["Ag", "2a", 0, 0, 0], ["Ba", "4i", 0.244, 0, 0.7675], ["Ba", "8j", 0.2358, 0.161, 0.2256], ["Te", "4g", 0, 0.3348, 0], ["I", "2d", 0, 0.5, 0.5], ["I", "4h", 0, 0.1754, 0.5]], "relaxed_in": "r²SCAN+rVV10", "starting_structure": "a calculated one from the Alexandria database"}, "values": {"sites": {"Ag": {"Vzz_1e21_V_per_m2": -0.57, "asymmetry": 0.22}, "Ba1": {"Vzz_1e21_V_per_m2": -2.2, "asymmetry": 0.92, "isotope": "137Ba", "quadrupole_coupling_size_MHz": 12.5, "highest_NQR_line_MHz": 7.1}, "Ba2": {"Vzz_1e21_V_per_m2": 2.09, "asymmetry": 0.89, "isotope": "137Ba", "quadrupole_coupling_size_MHz": 11.9, "highest_NQR_line_MHz": 6.71}, "Te": {"Vzz_1e21_V_per_m2": 3.27, "asymmetry": 0.06}, "I1": {"Vzz_1e21_V_per_m2": -3.73, "asymmetry": 0.62, "Vzz_axis": "at 45° to its shortest bond (to Ba)", "isotope": "127I", "quadrupole_coupling_size_MHz": 62.0, "highest_NQR_line_MHz": 17.5}, "I2": {"Vzz_1e21_V_per_m2": -3.17, "asymmetry": 0.03, "Vzz_axis": "at 38° to its shortest bond (to Ba)", "isotope": "127I", "quadrupole_coupling_size_MHz": 52.7, "highest_NQR_line_MHz": 15.8}}}, "ground_state": {"method": "r²SCAN+rVV10", "program": "dft", "energy_above_hull_meV_per_atom": 22, "magnetic_order": "antiferromagnetic"}, "notes_on_the_results": {"notes": ["By Löwdin's projections, I1's p orbital along the axis of Vzz holds 1.76 electrons, and the two across it 1.76 each on average; I2's p orbital along the axis of Vzz holds 1.76 electrons, and the two across it 1.76 each on average. These counts move charge from anions to cations, so they compare only between sites with like neighbours, and to about 0.03 electron. In our tests an imbalance of under 0.2 electron followed the gradient poorly.", "At Ag, Ba1, Ba2 and Te, a coarser mesh of k-points may change the gradient by up to a quarter, or by 0.04 × 10²¹ V/m² where it is small.", "Where the asymmetry is near 1, Vzz's sign and axis say little."]}, "run_times": {"this_property": ["r²SCAN+rVV10 single point with electric field gradients, 2 runs (24 atoms, spin-polarised): 4.6 min (108 k-points) and 10 min (192 k-points) on 16 vCPUs (Intel Xeon).", "r²SCAN+rVV10 single point (24 atoms, 108 k-points, spin-polarised): 5.4 min on 16 vCPUs (Intel Xeon).", "Together these used 5.5 vCPU-hours."]}}